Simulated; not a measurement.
{"material": "amorphous SiO₂/largely crystalline HfO₂ with an oxide layer of 75% Ce and 25% Sc", "family": "dipole layers between amorphous silica and largely crystalline hafnia", "design": {"dopant": "Ce", "codopant": "Sc", "share": 25}, "added_cations_1e14_per_cm2": {"Ce": 5.44, "Sc": 1.81}, "method": "Learned potentials made this structure. NEP89 quenched the two films, and PET-MAD relaxed them, and then, with every mass set to 25 u, melted the middle of the stack at 5000 K, held it at 3200 K for 4.5 ps, cooled it to 1400 K in 9 ps and then to 100 K, and relaxed it. r²SCAN at 500 eV (PAW, Γ point, dipole correction) then relaxed it for up to 12 steps, towards 0.12 eV/Å. Atoms tagged 0 stayed where the potentials put them, and those tagged 2 moved as one body. The undoped stacks' and crystalline oxides' values were calculated beforehand in the DFT code, with the same PAW files. A threshold shift is the vacuum step of a blank, which is the same stack with a layer of HfO₂, less this stack's.", "check_against_measurements": "This method missed its check: for six elements, differences between mean shifts were 0.32 V off, where 0.25 was allowed and predicting no change gives 0.44. That supports a large change's direction, and not its size. The other quantities are unchecked. No measured shift was compared for Ce. Measured with Sc alone, in other stacks: −0.05 V for a whole film of its oxide, with fixed charge taken out (Adachi et al., ECS Transactions 11(4), 157, 2007).", "limits": "There is no silicon channel, gate metal or fixed charge, and the layer was put at the interface by hand. The potentials have no explicit long-range electrostatics. PET-MAD's energies favour large dipoles more than r²SCAN's do, so it probably exaggerates differences between layers. The slab's free faces can set its gap. The melt's height is fixed by an assumed volume for each oxide, which the added thickness mostly repeats.", "note": "This is one small glass. Its step scatters from glass to glass by 0.6 to 1.2 V, depending on the layer, so only the mean of many is a prediction. A state's shares are as the DFT code divides it among the atoms, and another division would give other shares.", "zero_of_the_shifts": "The blank only adds HfO₂ to HfO₂, which should shift nothing, yet its vacuum step lies 0.26 ± 0.05 V from that of the stack with no layer, for an unknown cause. So the zero of these shifts is unsure by about that much, and those from the blank were mostly more negative than the measured ones.", "threshold_shift_of_all_cells_V": {"mean": -0.376, "standard_error": 0.057, "cells": 125, "mean_from_the_stack_with_no_layer": -0.111}, "r2SCAN": {"vacuum_step_hafnia_less_silica_eV": -0.759, "slab_gap_eV": 1.335, "highest_filled_state_shares": {"Si": 0.0, "O": 0.95, "Hf": 0.04, "Ce": 0.0, "Sc": 0.0}, "lowest_empty_state_shares": {"Si": 0.0, "O": 0.04, "Hf": 0.0, "Ce": 0.96, "Sc": 0.0}, "threshold_shift_V": -0.637, "largest_force_left_eV_per_angstrom": 0.515, "dopants": {"Ce": {"effective_coordination_number": 5.31, "oxygen_bond_angstrom": 2.27, "share_of_its_oxygens_on_Si": 0.38, "share_of_its_oxygens_on_Hf": 0.62}, "Sc": {"effective_coordination_number": 6.37, "oxygen_bond_angstrom": 2.151, "share_of_its_oxygens_on_Si": 0.08, "share_of_its_oxygens_on_Hf": 0.92}}, "Si_O_Si_bridges": 43, "oxygens_on_one_Si": 10, "O_O_bonds": 0}, "structure_from_the_learned_potentials": {"cell_angstrom": [10.5, 10.5, 29.0], "elements": "Si O O Si O O O O O O O O O O Si O O O O Si O Si O Si O O O Si O O Si O Si Si O O O O O Si O O Si Si Si Si Si O O O O O O Si Si O O O Si Si Si Si O O O O O O Si Si O O O O Hf O O Hf Hf O O Hf O O O O O Hf Hf O O Hf Hf O O Hf O O O O O Hf O O O Hf Hf Hf O O Hf O O O Hf O O O O O O O O Hf O Hf Hf Hf Hf O O O O O O O O Hf Hf Hf Hf O O O O O O O O Ce Sc O O Ce O O O Ce Ce O O O Sc O Ce Ce O", "tags": "10011111001101001000000010101101100110010001010000011001001111001111100122122122222111111222112121112121222112121222112211221121211122121222111111111111111111111111111", "positions_angstrom": [[5.415, 5.053, 9.767], [6.033, 1.217, 6.204], [3.886, 8.082, 8.52], [3.406, 4.558, 14.612], [9.832, 10.224, 12.355], [1.561, 5.303, 11.285], [10.161, 0.377, 9.664], [6.396, 3.784, 10.103], [4.447, 2.524, 7.93], [1.002, 2.716, 5.167], [0.728, 1.966, 11.382], [5.951, 6.27, 10.682], [8.086, 0.843, 7.889], [1.567, 7.628, 9.682], [3.244, 1.565, 8.46], [6.092, 9.52, 7.736], [4.747, 3.971, 15.262], [9.304, 9.105, 7.938], [6.905, 5.936, 5.932], [1.547, 9.244, 5.771], [5.449, 5.414, 8.183], [9.769, 4.477, 8.399], [0.288, 3.91, 7.299], [2.596, 6.413, 5.894], [8.36, 2.73, 11.838], [10.462, 9.365, 5.491], [7.86, 9.904, 10.058], [6.982, 0.121, 6.906], [3.393, 4.406, 12.973], [3.916, 4.882, 10.375], [2.14, 1.703, 5.782], [10.301, 7.226, 11.497], [3.136, 5.368, 11.714], [4.805, 9.402, 8.707], [7.857, 9.764, 5.838], [8.933, 3.508, 9.393], [3.303, 6.897, 12.243], [8.753, 5.523, 7.709], [1.642, 5.239, 5.296], [2.382, 1.39, 11.483], [5.622, 3.816, 6.031], [9.032, 7.354, 5.875], [8.516, 5.862, 6.145], [7.06, 6.406, 11.86], [4.952, 2.414, 6.38], [0.233, 0.364, 11.182], [9.152, 8.893, 6.303], [4.192, 6.049, 5.874], [2.104, 0.169, 5.23], [2.278, 7.878, 5.189], [9.487, 4.816, 5.284], [2.987, 1.894, 10.022], [1.79, 10.342, 11.196], [5.515, 5.344, 6.547], [2.284, 7.912, 8.271], [5.372, 9.364, 10.247], [2.138, 6.531, 7.449], [2.01, 1.713, 7.418], [8.864, 10.324, 8.91], [3.285, 7.442, 13.783], [0.724, 6.463, 10.432], [7.923, 3.76, 10.675], [3.814, 0.082, 8.298], [1.738, 9.137, 7.374], [0.054, 5.489, 9.373], [1.887, 8.209, 14.243], [10.105, 2.262, 13.982], [6.691, 10.381, 12.401], [6.768, 9.408, 11.122], [0.465, 4.179, 5.709], [3.65, 2.209, 5.432], [7.414, 7.991, 11.69], [7.366, 10.136, 23.767], [2.118, 3.125, 23.784], [10.343, 10.149, 18.392], [2.119, 10.13, 23.772], [4.562, 6.622, 23.833], [2.542, 8.397, 19.718], [5.991, 3.125, 22.293], [9.806, 3.129, 23.83], [7.366, 3.133, 23.76], [0.746, 10.131, 22.3], [9.808, 6.632, 23.824], [6.177, 9.768, 15.803], [9.128, 4.935, 18.078], [1.05, 1.402, 18.26], [3.512, 3.127, 19.95], [0.239, 4.914, 15.91], [7.564, 4.887, 19.603], [2.118, 6.632, 23.783], [4.562, 3.12, 23.828], [0.748, 3.132, 22.309], [2.476, 4.926, 19.636], [2.986, 10.251, 16.03], [10.131, 4.88, 22.015], [6.404, 8.079, 14.761], [2.154, 8.378, 21.82], [0.291, 5.512, 13.914], [6.665, 10.144, 20.182], [8.796, 4.814, 15.336], [7.403, 8.38, 21.815], [10.226, 6.678, 18.584], [10.129, 8.381, 22.009], [0.998, 6.619, 20.166], [2.158, 4.883, 21.827], [8.661, 8.38, 23.397], [3.41, 1.373, 23.406], [7.344, 1.52, 19.67], [8.699, 6.589, 19.921], [7.404, 4.888, 21.811], [2.483, 1.422, 19.68], [4.561, 10.123, 23.831], [8.427, 8.556, 14.386], [9.807, 10.13, 23.823], [8.657, 1.38, 23.394], [7.401, 1.381, 21.809], [0.446, 10.057, 16.432], [6.202, 6.521, 20.076], [10.13, 1.384, 22.01], [4.875, 1.374, 22.009], [0.944, 10.157, 20.168], [3.555, 6.712, 19.835], [4.88, 4.876, 22.018], [3.41, 8.372, 23.406], [6.17, 3.196, 20.151], [7.365, 8.245, 19.69], [8.658, 4.88, 23.398], [1.858, 8.544, 16.352], [5.992, 10.126, 22.298], [0.992, 3.14, 20.164], [6.088, 1.497, 18.116], [1.036, 4.907, 18.169], [2.154, 1.385, 21.821], [4.878, 8.374, 22.015], [5.989, 8.39, 18.283], [7.368, 6.632, 23.777], [3.464, 1.789, 17.677], [0.749, 6.631, 22.306], [5.997, 6.626, 22.303], [3.413, 4.874, 23.411], [10.197, 3.124, 18.597], [3.547, 10.158, 19.535], [9.004, 1.126, 18.57], [0.051, 2.96, 16.585], [3.776, 4.903, 18.086], [6.107, 6.706, 16.122], [4.589, 8.323, 13.996], [6.376, 4.694, 17.937], [6.705, 6.234, 13.428], [6.812, 4.623, 15.542], [4.962, 6.562, 18.161], [8.657, 3.188, 19.91], [9.014, 8.624, 18.533], [4.92, 10.175, 17.433], [3.28, 6.183, 14.847], [0.351, 6.881, 16.452], [8.189, 5.248, 11.408], [10.455, 3.731, 12.745], [8.063, 1.08, 13.616], [2.062, 3.875, 15.257], [2.939, 1.723, 12.888], [7.198, 2.408, 14.7], [4.87, 3.221, 18.411], [1.089, 8.394, 18.315], [10.112, 8.008, 13.444], [1.816, 1.586, 16.074], [3.466, 8.101, 17.542]]}, "structure_after_r2SCAN": {"cell_angstrom": [10.5, 10.5, 29.0], "elements": "Si O O Si O O O O O O O O O O Si O O O O Si O Si O Si O O O Si O O Si O Si Si O O O O O Si O O Si Si Si Si Si O O O O O O Si Si O O O Si Si Si Si O O O O O O Si Si O O O O Hf O O Hf Hf O O Hf O O O O O Hf Hf O O Hf Hf O O Hf O O O O O Hf O O O Hf Hf Hf O O Hf O O O Hf O O O O O O O O Hf O Hf Hf Hf Hf O O O O O O O O Hf Hf Hf Hf O O O O O O O O Ce Sc O O Ce O O O Ce Ce O O O Sc O Ce Ce O", "tags": "10011111001101001000000010101101100110010001010000011001001111001111100122122122222111111222112121112121222112121222112211221121211122121222111111111111111111111111111", "positions_angstrom": [[5.388, 4.994, 9.717], [6.033, 1.217, 6.204], [3.886, 8.082, 8.52], [3.865, 5.054, 14.448], [9.776, 10.508, 12.319], [1.641, 5.336, 11.244], [10.186, 0.457, 9.605], [6.336, 3.707, 10.042], [4.447, 2.524, 7.93], [1.002, 2.716, 5.167], [0.659, 2.256, 11.199], [5.94, 6.22, 10.604], [8.086, 0.843, 7.889], [1.521, 7.649, 9.663], [3.244, 1.565, 8.46], [6.092, 9.52, 7.736], [5.157, 4.428, 15.174], [9.304, 9.105, 7.938], [6.905, 5.936, 5.932], [1.547, 9.244, 5.771], [5.449, 5.414, 8.183], [9.769, 4.477, 8.399], [0.288, 3.91, 7.299], [2.596, 6.413, 5.894], [8.304, 2.673, 11.697], [10.462, 9.365, 5.491], [7.899, 9.931, 10.031], [6.982, 0.121, 6.906], [3.841, 4.702, 12.843], [3.869, 4.851, 10.222], [2.14, 1.703, 5.782], [10.191, 7.125, 11.421], [3.235, 5.479, 11.575], [4.805, 9.402, 8.707], [7.857, 9.764, 5.838], [8.884, 3.462, 9.288], [3.425, 7.071, 11.852], [8.753, 5.523, 7.709], [1.642, 5.239, 5.296], [2.253, 1.688, 11.44], [5.622, 3.816, 6.031], [9.032, 7.354, 5.875], [8.516, 5.862, 6.145], [7.097, 6.406, 11.7], [4.952, 2.414, 6.38], [0.156, 0.641, 11.146], [9.152, 8.893, 6.303], [4.192, 6.049, 5.874], [2.104, 0.169, 5.23], [2.278, 7.878, 5.189], [9.487, 4.816, 5.284], [3.018, 1.973, 10.019], [1.716, 10.618, 11.32], [5.515, 5.344, 6.547], [2.284, 7.912, 8.271], [5.38, 9.421, 10.24], [2.138, 6.531, 7.449], [2.01, 1.713, 7.418], [8.897, 10.349, 8.885], [3.606, 7.789, 13.295], [0.732, 6.451, 10.41], [7.872, 3.694, 10.549], [3.814, 0.082, 8.298], [1.738, 9.137, 7.374], [0.066, 5.407, 9.418], [2.28, 8.66, 13.735], [10.293, 2.531, 13.679], [6.814, 10.338, 12.407], [6.793, 9.452, 11.065], [0.465, 4.179, 5.709], [3.65, 2.209, 5.432], [7.379, 8.005, 11.593], [7.733, 10.875, 23.071], [2.485, 3.864, 23.088], [10.704, 10.862, 17.714], [2.485, 10.868, 23.076], [4.928, 7.361, 23.137], [2.89, 9.083, 19.053], [6.357, 3.864, 21.597], [10.172, 3.868, 23.134], [7.732, 3.871, 23.064], [1.112, 10.869, 21.604], [10.174, 7.371, 23.128], [6.657, 10.458, 15.109], [9.425, 5.662, 17.239], [1.393, 2.103, 17.538], [3.858, 3.844, 19.2], [0.67, 5.545, 15.469], [7.902, 5.608, 18.951], [2.485, 7.371, 23.087], [4.928, 3.859, 23.132], [1.114, 3.87, 21.613], [2.827, 5.652, 18.979], [3.37, 10.877, 15.369], [10.497, 5.618, 21.319], [6.687, 8.669, 14.202], [2.521, 9.116, 21.124], [0.986, 6.032, 13.566], [6.999, 10.892, 19.479], [9.319, 5.359, 14.387], [7.769, 9.118, 21.119], [10.535, 7.43, 17.902], [10.496, 9.12, 21.313], [1.343, 7.364, 19.471], [2.524, 5.621, 21.131], [9.027, 9.119, 22.701], [3.777, 2.111, 22.71], [7.67, 2.263, 18.985], [9.047, 7.299, 19.218], [7.771, 5.626, 21.115], [2.84, 2.132, 18.972], [4.928, 10.861, 23.135], [8.72, 8.63, 14.118], [10.174, 10.869, 23.127], [9.024, 2.119, 22.698], [7.768, 2.119, 21.113], [0.788, 10.717, 15.733], [6.56, 7.268, 19.373], [10.496, 2.122, 21.314], [5.241, 2.112, 21.313], [1.295, 10.883, 19.466], [3.912, 7.422, 19.226], [5.246, 5.615, 21.322], [3.777, 9.111, 22.71], [6.514, 3.92, 19.459], [7.702, 8.996, 19.002], [9.024, 5.618, 22.702], [2.264, 9.233, 15.729], [6.358, 10.865, 21.602], [1.349, 3.842, 19.468], [6.464, 2.233, 17.384], [1.337, 5.642, 17.533], [2.521, 2.124, 21.125], [5.244, 9.112, 21.319], [6.319, 9.173, 17.614], [7.734, 7.37, 23.08], [3.84, 2.364, 17.03], [1.115, 7.369, 21.61], [6.363, 7.365, 21.607], [3.78, 5.612, 22.715], [10.533, 3.757, 17.937], [3.899, 10.855, 18.863], [9.356, 1.834, 17.922], [0.261, 3.613, 15.925], [4.083, 5.676, 17.413], [6.406, 7.371, 15.642], [4.894, 8.706, 13.309], [6.707, 5.383, 17.328], [6.758, 6.268, 13.256], [7.281, 5.21, 15.168], [5.315, 7.299, 17.51], [9.011, 3.931, 19.216], [9.35, 9.361, 17.858], [5.229, 10.94, 16.839], [3.719, 6.682, 14.504], [0.578, 7.627, 15.746], [8.181, 5.194, 11.271], [10.191, 4.161, 12.623], [8.114, 1.297, 13.587], [2.505, 4.435, 15.098], [2.702, 2.148, 12.891], [7.62, 3.011, 14.482], [5.137, 3.929, 17.589], [1.422, 9.094, 17.636], [10.49, 8.109, 13.338], [2.064, 2.16, 15.245], [3.82, 8.792, 16.941]]}, "run_times": ["melt and quench of 2 cells with the learned potential PET-MAD, 64 runs (167 atoms): 2,553 to 7,236 s each on 4 vCPUs (AMD EPYC, Intel Xeon).", "r²SCAN relaxation, 128 runs (167 atoms): 514 to 8,829 s each on 16 vCPUs (AMD EPYC, Intel Xeon).", "HSE06 single point, 4 runs (167 atoms): 463 to 1,348 s each on 16 vCPUs (AMD EPYC, Intel Xeon)."]}